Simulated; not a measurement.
{"formula": "LaMg7Ag5", "space_group": "Imm2", "property": "orbital make-up of the electronic states", "method": {"name": "r²SCAN, with Löwdin's projections of the states", "program": "our DFT code", "known_error": "In our tests on 61 crystals, our DFT code and VASP agreed within 0.05 eV on a centre and 1 point on a share nine times in ten, but another choice of orbitals often changes a share by 10 to 60% of itself, and typically moves a centre by 0.1 eV, or by 0.3 for an early metal's d and 0.7 for a metal's p."}, "notes": ["Our DFT code projects the states on free atoms' orbitals, made orthogonal by Löwdin's method, and our own script averages over energy, so counts and shares are approximate.", "A shell's centre is the mean energy of the middle 80% of its filled states, over all its element's atoms, and its marks are the means around their 10% and 90% points. Its count includes its share of the bonds, so a formally empty shell has one too.", "Energies are from the Fermi level, and states are counted down to −12 eV, or −17 for La 5d. A shell may have gaps between its marks, so its centre is a mean and needn't be a level. Weight in a distant band can pull a mark far out, and the centre too.", "Densities of states are of both spins, and are converged to about 5%, except beside narrow peaks and in dips. Those at the Fermi level are averaged over about 0.1 eV, so beside a steep edge they take in its tail.", "The d shell of La is wide enough to take in part of the neighbours' states, so its weight in the filled states and at the Fermi level can be too high.", "The f shell of La is empty in the free atom, so its count is mixed in from other states, and its weight in the filled states and at the Fermi level depends much on the projection."], "caution": "Some of these results are doubtful; see the notes after them.", "structure": {"cell": {"a": 5.593, "b": 9.911, "c": 9.746}, "sites": [["La", "2a", 0, 0, 0], ["Mg", "2a", 0, 0, 0.3391], ["Mg", "2a", 0, 0, 0.6473], ["Mg", "2b", 0, 0.5, 0.2706], ["Mg", "4d", 0, 0.2908, 0.4974], ["Mg", "4d", 0, 0.3478, 0.982], ["Ag", "2b", 0, 0.5, 0.7101], ["Ag", "8e", 0.2486, 0.2542, 0.2425]], "relaxed_in": "r²SCAN", "starting_structure": "a calculated one from the Alexandria database"}, "values": {"filled_shells": {"La 5d": {"electrons_per_atom": 3.0, "centre_eV": -1.35, "lower_mark_eV": -4.8, "upper_mark_eV": -0.1}, "La 4f": {"electrons_per_atom": 0.1, "centre_eV": -1.38, "lower_mark_eV": -4.9, "upper_mark_eV": -0.1}, "Ag 4d": {"electrons_per_atom": 9.9, "centre_eV": -5.12, "lower_mark_eV": -6.0, "upper_mark_eV": -4.2}}, "states_at_the_fermi_level_per_eV_per_atom": 0.54, "mean_states_per_eV_per_atom_in_ranges_from_the_fermi_level": {"−1.5 to 0 eV": 0.42, "−0.3 to 0 eV": 0.49, "0 to 0.3 eV": 0.54, "0 to 1.5 eV": 0.39}, "shares_at_the_fermi_level_percent": {"La 5d": 31, "Ag 4d": 3, "La 4f": 2, "the rest": 64}, "states_at_the_fermi_level_per_eV_per_atom_of_its_element": {"La 5d": 2.16, "La 4f": 0.12, "Ag 4d": 0.045}}, "ground_state": {"method": "r²SCAN", "program": "our DFT code", "energy_above_hull_meV_per_atom": 28, "magnetic_order": "none"}, "notes_on_the_results": {"notes": ["Within 1.5 eV of the Fermi level the density of states, per eV and atom and averaged over about 0.1 eV, is highest (0.56) at +0.15 eV. Within 1.5 eV of the Fermi level it is lowest (0.28) at +0.80 eV.", "The rest of the states lies in shells that aren't named, such as most elements' outer s, or in no orbital, as between the atoms. At the Fermi level it is so large that the named shells are a poor description. Most metals' empty p shells aren't projected on, so their neighbours' counts and shares take in part of that weight."]}, "run_times": {"this_property": ["Our DFT code, r²SCAN single point with density of states (13 atoms, 7×7×7 k-mesh, 14×14×14 k-mesh for the density of states): 1.7 min on 16 vCPUs (AMD EPYC)."]}}